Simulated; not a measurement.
{"formula": "AlO(OH)", "space_group": "Pmn2_1", "property": "relaxed structure and ground state", "method": {"name": "HSEsol", "program": "dft", "in_general": "The crystal is relaxed with density functional theory in a plane-wave PAW code, using HSEsol, a hybrid of PBEsol with a quarter of exact exchange at short range, with spin. DFT starts from a learned potential's guess (PET-MAD or PET-OMat) where that lies near the starting structure, and from the starting structure too where the guess goes far. A few collinear magnetic orders are tried wherever a moment survives, and the relaxation keeps the starting symmetry unless such an order lowers it. All this is at 0 K, for perfectly ordered crystals, without zero-point energy, spin–orbit coupling, a Hubbard U or long-range dispersion forces. Here r²SCAN relaxes each crystal first and searches its magnetic orders. HSEsol then relaxes it again on a coarser k-mesh, and its energy is corrected to the usual mesh by the change that r²SCAN shows between the two. In HSE06, where we tested it, that leaves an error of about 2 meV per atom in an insulator, and up to 20 in a metal. Where both functionals give a crystal no moments and a gap of over 0.15 eV, and r²SCAN shows that the coarser mesh displaces its structure, that is corrected in the same way.", "caveats": ["HSEsol keeps HSE06's screening length, which HSE06's authors chose partly by its agreement with 13 solids' measured band gaps, and this crystal may have been among them."]}, "structure": {"cell": {"a": 2.814, "b": 4.183, "c": 4.674}, "sites": [["Al", "2a", 0, 0.2268, 0], ["O", "2a", 0, 0.0029, 0.3434], ["O", "2a", 0, 0.4983, 0.6457], ["H", "2a", 0, 0.2996, 0.5162]], "relaxed_in": "HSEsol", "starting_structure": "a measured one from the Crystallography Open Database", "before_relaxation": {"space_group": "Pmn2_1", "cell": {"a": 2.832, "b": 4.224, "c": 4.712}, "sites": [["Al", "2a", 0, 0.2251, 0], ["O", "2a", 0, 0.0013, 0.344], ["O", "2a", 0, 0.5008, 0.647], ["H", "2a", 0, 0.3002, 0.5166]]}}, "values": {"volume_Å3_per_atom": 6.88, "density_g_per_cm3": 3.62, "formation_energy_eV_per_atom": -2.473, "band_gap_eV": 8.1, "least_direct_gap_eV": 8.1, "magnetic_order": "none"}, "measured": ["Measured at an unlisted temperature: a = 2.832 Å, b = 4.224 Å and c = 4.712 Å (Komatsu et al., Physics and Chemistry of Minerals 38, 727, 2011; COD 1544547). That crystal was made under high pressure. The relaxed volume is 2.4% smaller. In the measured cell, the relaxed fractional coordinates put every atom within 0.02 Å of its measured place."], "notes_on_the_results": {"notes": ["Relaxed AlO(OH): space group Pmn2_1, 8 atoms in the primitive cell, 6.88 Å³ per atom, 3.62 g/cm³", "Neighbours: Al has 6 O at 1.85 to 2.01 Å [AlO₆ octahedron, angles 84 to 99°]. O1 has 1 H at 1.48 Å on another atom and 3 Al (2 at 1.85 and 1 at 1.86 Å). O2 has 1 H at 1.03 Å and 3 Al (2 at 1.94 and 1 at 2.01 Å). H has 1 O at 1.03 Å, and faces 1 O at 1.48 Å (O–H···O 177°). The shortest Al–Al distance is 2.81 Å.", "Formation energy: −2.473 eV per atom, from fcc Al (space group Fm-3m), O₂ molecules and H₂ molecules.", "Magnetism: no moments.", "r²SCAN had relaxed the crystal to 7.05 Å³ per atom.", "Band gap (HSEsol): 8.10 eV, direct, at Γ. On this structure r²SCAN's gap is 7.18 eV, and direct."]}, "run_times": {"this_calculation": ["r²SCAN single point, 4 runs (8 atoms): from 3 s (54 k-points) to 6 s (672 k-points) on 4 vCPUs (AMD EPYC), summing to 19 s.", "r²SCAN relaxation (8 atoms, 144 k-points, 6 steps): 9 s on 4 vCPUs (AMD EPYC).", "HSEsol relaxation (8 atoms, 54 k-points, 8 steps): 2.8 min on 16 vCPUs (Intel Xeon).", "r²SCAN single point with band energies, 2 runs (8 atoms, 168 k-points): 4 s (bands at 4 k-points) and 6 s (bands at 198 k-points) on 4 vCPUs (AMD EPYC).", "HSEsol single point with band energies (8 atoms, 108 k-points, bands at 1 k-point): 14 s on 16 vCPUs (Intel Xeon).", "Together these used 51 vCPU-minutes."]}}